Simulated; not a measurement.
{"formula": "FrLuMo2O8", "space_group": "P-3m1", "property": "relaxed structure and formation energy", "method": {"name": "r²SCAN+U (U = 2.7 eV on Mo)", "program": "dft", "known_error": "On oxides and halides with a U in our tests, it missed measured formation enthalpies by 0.03 eV per atom and volumes by 1% on average."}, "notes": ["A learned potential took the relaxation's first steps, and DFT finished it. No distortion of lower symmetry was looked for, except any that an order of spins or orbitals brings, so the crystal may be unstable against one.", "The values with spin–orbit coupling rest on a further run, with no atom moved. All the others leave it out.", "The hull is built from a list of measured and predicted phases of these elements, in the same method. Most of those were relaxed by a learned potential and then loosely by DFT, which in a few left the potential's cell as it was.", "The energies of the metals with a U, and of O₂, F₂ and Cl₂, each have a shift that is fitted to measured formation enthalpies.", "A label such as O1 counts that element's sites, in the structure's order.", "Nearly all the compounds of Fr from which the hull is built are copies of like elements' compounds, so a missing competing phase is likelier than usual.", "Francium has no stable isotope, so this crystal is radioactive.", "In our tests on oxides, the gap in r²SCAN with a U missed measured ones by 0.5 eV on average, and was about as often too wide as too narrow.", "With spin–orbit coupling a gap in r²SCAN+U is usually too narrow, so it needn't be nearer the real one than the gap without."], "values": {"formation_energy_eV_per_atom": -2.511, "energy_above_hull_meV_per_atom": 7, "band_gap_eV": 4.51, "gap_is_direct": false, "least_direct_gap_eV": 4.56, "density_g_per_cm3": 4.61, "volume_Å3_per_atom": 21.55, "magnetic_order": "none", "formation_energy_with_spin_orbit_eV_per_atom": -2.509, "band_gap_with_spin_orbit_eV": 4.28, "least_direct_gap_with_spin_orbit_eV": 4.41, "dimensions_of_bonding": 3, "is_polar": false, "nearest_neighbours_Å": {"Mo–O": 1.72, "Lu–O": 2.19, "Fr–O": 3.37}, "neighbours": {"Fr": "12 O (6 at 3.37 and 6 at 3.50 Å)", "Lu": "6 O at 2.19 Å [LuO₆ octahedron]", "Mo": "4 O (1 at 1.72 and 3 at 1.78 Å) [MoO₄ tetrahedron]", "O1": "1 Mo at 1.72 Å and 3 Fr at 3.50 Å", "O2": "1 Mo at 1.78 Å, 1 Lu at 2.19 Å and 1 Fr at 3.37 Å"}, "shortest_distances_of_other_pairs_Å": {"Lu–Mo": 3.92}, "lowest_mixture_of_other_formulas": [{"formula": "Lu2Mo3O12", "space_group": "Pbcn", "share_of_atoms": 0.708, "formation_energy_eV_per_atom": -2.607, "structure_is_from": "the Materials Project"}, {"formula": "Fr2MoO4", "space_group": "Pnma", "share_of_atoms": 0.292, "formation_energy_eV_per_atom": -2.159, "structure_is_by_analogy": true}], "energy_above_that_mixture_meV_per_atom": -34}, "structure": {"cell": {"a": 5.968, "c": 8.382}, "sites": [["Fr", "1a", 0, 0, 0], ["Lu", "1b", 0, 0, 0.5], ["Mo", "2d", "1/3", "2/3", 0.2763], ["O", "2d", "1/3", "2/3", 0.0707], ["O", "6i", 0.1699, 0.8301, 0.3435]], "relaxed_in": "r²SCAN+U (U = 2.7 eV on Mo)", "before_relaxation": {"source": "a guess, made by putting other elements into another crystal's structure, with its cell estimated from like compounds, by learned potentials and a fit to DFT's volumes", "space_group": "P-3m1", "cell": {"a": 5.98, "c": 8.202}, "sites": [["Fr", "1a", 0, 0, 0], ["Lu", "1b", 0, 0, 0.5], ["Mo", "2d", "1/3", "2/3", 0.269], ["O", "2d", "1/3", "2/3", 0.0575], ["O", "6i", 0.1694, 0.8306, 0.3385]]}}, "notes_on_the_results": {"notes": ["Through its 6 O, Lu shares corners with 6 Mo. Through its 4 O, Mo shares corners with 3 Lu. That count leaves out Fr.", "The formation energy is relative to bcc Fr (a calculated form, as the solid has never been made), hcp Lu (ferromagnetic in r²SCAN, unlike the real metal; the moments lower that metal by about 25 meV per Lu atom), Mo's fitted energy and O₂'s fitted energy.", "The crystal lies 7 meV per atom above another structure of this formula, one built by analogy with a form of CsTmMo₂O₈, in space group P2/c. That structure has a formation energy of −2.518 eV per atom and 16.1 Å³ per atom, and is listed with 24 atoms in its primitive cell. On its own mesh of k-points, that structure's gap is 4.0 eV in r²SCAN+U.", "The relaxed crystal is itself among the listed phases, one built by analogy with a form of CsLuMo₂O₈.", "No moments survive from a start with parallel spins.", "Occupations of the d shells' natural orbitals, out of 1 for each spin, with U = 2.7 eV on Mo: Mo, 0.40 × 3, 0.38 × 2 in both spins.", "The band gap is indirect, from K to Γ. The least direct gap lies at Γ."]}, "run_times": {"relaxation_and_ground_state": ["The learned potential PET-MAD, first guess at the structure, which DFT may not use (12 atoms): 14 s on 4 vCPUs (AMD EPYC).", "r²SCAN+U single point, 3 runs (12 atoms): from 14 s (36 k-points) to 37 s (240 k-points) on 4 vCPUs (Intel Xeon), summing to 83 s.", "r²SCAN+U relaxation (12 atoms, 36 k-points, 5 steps): 38 s on 4 vCPUs (Intel Xeon).", "r²SCAN+U single point with band energies (12 atoms, 240 k-points, bands at 47 k-points): 8 s on 16 vCPUs (Intel Xeon).", "r²SCAN+U single point with band energies (12 atoms, 240 k-points, bands at 8 k-points): 34 s on 4 vCPUs (Intel Xeon).", "r²SCAN+U+SOC single point with band energies, 2 runs (12 atoms, 36 k-points): 37 s (bands at 10 k-points) and 2.6 min (with a search for the band edges over many further k-points) on 16 vCPUs (Intel Xeon).", "Together these used 65 vCPU-minutes."]}}